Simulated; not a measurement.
{"material": "amorphous SiO₂/largely crystalline HfO₂ with an oxide layer of 50% Ge and 50% V, at 3.6×10¹⁴ cations/cm²", "family": "thinner and thicker dipole layers between amorphous silica and largely crystalline hafnia", "design": {"dopant": "V", "codopant": "Ge", "share": 50, "cations": 4}, "added_cations_1e14_per_cm2": {"Ge": 1.81, "V": 1.81}, "method": "Learned potentials made this structure. NEP89 quenched the two films, and PET-MAD relaxed them, and then, with every mass set to 25 u, melted the middle of the stack at 5000 K, held it at 3200 K for 4.5 ps, cooled it to 1400 K in 9 ps and then to 100 K, and relaxed it. r²SCAN at 500 eV (PAW, Γ point, dipole correction) then relaxed it for up to 12 steps, towards 0.12 eV/Å. Atoms tagged 0 stayed where the potentials put them, and those tagged 2 moved as one body. The undoped stacks' and crystalline oxides' values were calculated beforehand in the DFT code, with the same PAW files. A threshold shift is the vacuum step of a blank, which is the same stack with a layer of HfO₂, less this stack's. The blank's layer has as many cations as this one. What HSE06 adds to the blank is taken from a blank with eight. No cell was tested for whether bonds still join the silica to the hafnia.", "check_against_measurements": "At this dose the method failed its check. With La, Al and Y, mean shifts from the blank were 0.165 V off, where predicting no shift gives 0.166, though the three came out in the measured order. From the stack with no layer, which wasn't the check's zero, they were 0.05 V off. The measured values were interpolated or scaled from other doses, and the other elements and quantities are unchecked at this one. No measured shift was compared for Ge. No measured shift was compared for V.", "limits": "There is no silicon channel, gate metal or fixed charge, and the layer was put at the interface by hand. The potentials have no explicit long-range electrostatics. PET-MAD's energies favour large dipoles more than r²SCAN's do, so it probably exaggerates differences between layers. The slab's free faces can set its gap. The melt's height is fixed by an assumed volume for each oxide, which the added thickness mostly repeats.", "note": "This is one small glass. Its step scatters from glass to glass by 0.6 to 1.2 V, depending on the layer, so only the mean of many is a prediction. A state's shares are as the DFT code divides it among the atoms, and another division would give other shares.", "zero_of_the_shifts": "The blank only adds HfO₂ to HfO₂, which should shift nothing, yet its vacuum step lies 0.21 ± 0.05 V from that of the stack with no layer, for an unknown cause. So the zero of these shifts is unsure by about that much, and those from the blank were mostly more negative than the measured ones. This layer's mean shift is negative from the blank and positive from the stack with no layer, so the calculation doesn't show which way it moves a threshold.", "threshold_shift_of_all_cells_V": {"mean": -0.14, "standard_error": 0.072, "cells": 121, "mean_from_the_stack_with_no_layer": 0.063}, "r2SCAN": {"vacuum_step_hafnia_less_silica_eV": -2.439, "slab_gap_eV": 1.431, "highest_filled_state_shares": {"Si": 0.02, "O": 0.96, "Hf": 0.02, "Ge": 0.0, "V": 0.0}, "lowest_empty_state_shares": {"Si": 0.0, "O": 0.23, "Hf": 0.02, "Ge": 0.0, "V": 0.74}, "threshold_shift_V": 1.372, "largest_force_left_eV_per_angstrom": 0.069, "dopants": {"Ge": {"effective_coordination_number": 4.07, "oxygen_bond_angstrom": 1.767, "share_of_its_oxygens_on_Si": 0.38, "share_of_its_oxygens_on_Hf": 0.75}, "V": {"effective_coordination_number": 3.95, "oxygen_bond_angstrom": 1.733, "share_of_its_oxygens_on_Si": 0.11, "share_of_its_oxygens_on_Hf": 0.89}}, "Si_O_Si_bridges": 43, "oxygens_on_one_Si": 10, "O_O_bonds": 0}, "structure_from_the_learned_potentials": {"cell_angstrom": [10.5, 10.5, 28.0], "elements": "Si Si Si O O Si O Si O O O O O Si O Si O Si O O O Si O O Si O O O O O Si Si Si O Si Si O Si O O O O Si O Si O O O O O Si Si O O O Si Si O O O Si O O Si O O O O O O O O Hf O O O Hf O O O O O O O O O O O Hf Hf O O O O Hf O Hf Hf Hf Hf Hf O O O O Hf O Hf O Hf Hf O O O O Hf O O Hf O Hf Hf Hf O O Hf Hf O Hf Hf O O O O Hf O O O O O O O O O O O O O Ge Ge O O O V O V O", "tags": "1000001001111010101000100000111111001100000110100011111111101111011010001222122122122221111112211121212112121222112111222112211122122121112212211111111111111", "positions_angstrom": [[4.66, 5.683, 11.827], [4.351, 6.326, 8.785], [2.448, 8.462, 7.936], [2.838, 4.144, 6.096], [7.627, 9.33, 5.238], [5.653, 1.527, 7.685], [5.132, 0.749, 8.965], [7.677, 0.293, 5.932], [6.146, 0.677, 6.366], [1.105, 4.241, 12.942], [5.416, 9.909, 17.289], [4.144, 6.164, 10.371], [4.726, 7.02, 12.73], [7.079, 5.138, 6.038], [7.44, 9.388, 10.824], [1.261, 4.443, 6.346], [1.982, 3.844, 10.43], [0.442, 7.311, 6.287], [4.896, 9.157, 10.525], [1.574, 8.473, 6.552], [0.241, 3.421, 5.544], [9.214, 2.897, 5.861], [7.814, 2.834, 11.534], [8.537, 1.519, 5.202], [8.112, 7.9, 5.868], [5.745, 7.101, 8.626], [7.882, 7.853, 7.489], [10.353, 6.924, 7.737], [9.919, 3.639, 10.092], [9.002, 8.313, 15.386], [0.216, 7.381, 9.283], [8.375, 8.033, 10.902], [7.195, 3.897, 12.598], [0.515, 5.99, 10.038], [7.291, 6.694, 8.478], [4.309, 4.074, 6.774], [6.669, 3.126, 13.972], [7.018, 1.877, 14.966], [3.362, 9.729, 8.284], [4.557, 2.524, 7.087], [8.149, 4.062, 5.477], [8.451, 0.153, 7.35], [8.473, 1.536, 8.219], [9.733, 8.357, 10.101], [4.08, 10.24, 9.617], [7.405, 5.312, 7.63], [1.513, 8.332, 9.23], [3.285, 7.091, 7.85], [7.002, 2.208, 8.288], [9.685, 7.836, 5.434], [6.034, 9.808, 11.519], [9.242, 2.393, 10.884], [7.844, 6.75, 9.99], [3.47, 4.849, 12.452], [10.169, 1.747, 12.044], [4.384, 10.46, 14.758], [3.82, 1.006, 12.023], [8.997, 1.282, 9.719], [3.652, 0.039, 13.319], [4.376, 4.826, 8.209], [2.343, 3.806, 12.019], [5.988, 4.752, 11.89], [3.073, 2.379, 12.377], [0.722, 4.442, 9.584], [0.984, 4.418, 7.965], [3.09, 0.478, 10.665], [5.458, 0.86, 11.713], [9.368, 2.627, 7.459], [6.155, 9.284, 13.051], [7.318, 6.586, 5.304], [1.026, 5.926, 5.708], [5.529, 4.662, 5.849], [0.982, 9.857, 18.502], [3.754, 6.392, 20.976], [6.241, 1.145, 22.735], [3.754, 9.891, 20.977], [6.29, 2.882, 18.497], [6.284, 6.392, 20.778], [1.036, 6.388, 20.799], [2.771, 6.802, 17.707], [6.24, 4.643, 22.732], [3.442, 1.138, 22.796], [2.354, 4.635, 18.93], [8.681, 8.14, 22.798], [0.996, 4.638, 22.755], [6.241, 8.148, 22.728], [9.01, 2.885, 20.984], [8.361, 4.919, 12.978], [6.645, 9.654, 18.746], [4.16, 8.227, 17.256], [7.626, 1.03, 18.749], [0.337, 5.557, 16.989], [5.188, 6.365, 17.102], [6.283, 9.899, 20.774], [2.293, 6.389, 22.378], [6.763, 6.897, 14.717], [1.112, 6.324, 18.691], [0.868, 4.681, 14.856], [10.128, 1.136, 21.278], [10.238, 1.256, 13.936], [7.534, 9.89, 22.363], [3.302, 0.427, 15.836], [1.038, 9.89, 20.798], [9.043, 4.917, 15.501], [2.679, 4.956, 15.569], [2.292, 2.887, 22.378], [8.57, 7.613, 12.427], [10.125, 4.636, 21.281], [9.89, 2.97, 17.415], [7.534, 6.389, 22.365], [2.293, 9.889, 22.379], [9.01, 9.888, 20.982], [0.169, 8.125, 19.169], [2.898, 9.52, 18.141], [6.285, 2.888, 20.776], [1.136, 2.983, 18.685], [0.475, 2.707, 14.98], [5.08, 1.298, 19.129], [7.533, 2.886, 22.364], [3.441, 8.139, 22.795], [4.872, 4.641, 21.259], [3.605, 4.716, 17.282], [6.465, 6.362, 18.633], [1.038, 2.883, 20.796], [3.756, 2.89, 20.98], [8.629, 6.509, 14.094], [3.648, 1.211, 17.608], [5.14, 8.088, 19.119], [4.871, 8.143, 21.257], [4.873, 1.141, 21.258], [9.559, 0.144, 16.869], [0.997, 8.14, 22.756], [8.68, 4.636, 22.796], [4.558, 8.766, 15.093], [10.126, 8.139, 21.28], [7.704, 4.731, 18.084], [10.185, 1.13, 19.091], [10.258, 4.692, 19.189], [0.997, 1.141, 22.755], [8.683, 1.136, 22.797], [5.263, 4.61, 19.113], [9.011, 6.388, 20.986], [3.44, 4.64, 22.793], [7.633, 7.991, 18.439], [7.436, 2.223, 16.587], [2.084, 1.159, 18.886], [8.354, 1.168, 14.406], [0.408, 9.864, 14.2], [9.281, 4.679, 17.236], [5.627, 7.87, 13.91], [5.733, 0.86, 14.919], [2.468, 2.874, 17.199], [0.299, 6.802, 14.406], [0.125, 8.444, 15.168], [0.879, 8.735, 16.679], [8.981, 1.403, 17.677], [4.898, 2.986, 17.131]]}, "structure_after_r2SCAN": {"cell_angstrom": [10.5, 10.5, 28.0], "elements": "Si Si Si O O Si O Si O O O O O Si O Si O Si O O O Si O O Si O O O O O Si Si Si O Si Si O Si O O O O Si O Si O O O O O Si Si O O O Si Si O O O Si O O Si O O O O O O O O Hf O O O Hf O O O O O O O O O O O Hf Hf O O O O Hf O Hf Hf Hf Hf Hf O O O O Hf O Hf O Hf Hf O O O O Hf O O Hf O Hf Hf Hf O O Hf Hf O Hf Hf O O O O Hf O O O O O O O O O O O O O Ge Ge O O O V O V O", "tags": "1000001001111010101000100000111111001100000110100011111111101111011010001222122122122221111112211121212112121222112111222112211122122121112212211111111111111", "positions_angstrom": [[4.568, 5.68, 11.8], [4.351, 6.326, 8.785], [2.448, 8.462, 7.936], [2.838, 4.144, 6.096], [7.627, 9.33, 5.238], [5.653, 1.527, 7.685], [5.145, 0.75, 8.972], [7.677, 0.293, 5.932], [6.146, 0.677, 6.366], [1.02, 4.21, 12.895], [5.202, 9.898, 17.217], [4.072, 6.183, 10.356], [4.643, 7.015, 12.7], [7.079, 5.138, 6.038], [7.41, 9.412, 10.816], [1.261, 4.443, 6.346], [1.945, 3.817, 10.41], [0.442, 7.311, 6.287], [4.859, 9.173, 10.528], [1.574, 8.473, 6.552], [0.241, 3.421, 5.544], [9.214, 2.897, 5.861], [7.74, 2.826, 11.474], [8.537, 1.519, 5.202], [8.112, 7.9, 5.868], [5.745, 7.101, 8.626], [7.882, 7.853, 7.489], [10.353, 6.924, 7.737], [9.876, 3.675, 10.092], [8.856, 8.294, 15.327], [0.213, 7.384, 9.28], [8.342, 8.055, 10.879], [7.099, 3.886, 12.52], [0.51, 5.993, 10.036], [7.291, 6.694, 8.478], [4.309, 4.074, 6.774], [6.553, 3.12, 13.891], [6.868, 1.85, 14.861], [3.362, 9.729, 8.284], [4.557, 2.524, 7.087], [8.149, 4.062, 5.477], [8.451, 0.153, 7.35], [8.473, 1.536, 8.219], [9.726, 8.351, 10.116], [4.068, 10.258, 9.6], [7.405, 5.312, 7.63], [1.507, 8.337, 9.226], [3.285, 7.091, 7.85], [7.002, 2.208, 8.288], [9.685, 7.836, 5.434], [6.0, 9.824, 11.509], [9.193, 2.419, 10.854], [7.829, 6.758, 9.993], [3.38, 4.863, 12.449], [10.101, 1.777, 12.033], [4.236, 10.439, 14.698], [3.767, 1.014, 11.989], [8.995, 1.282, 9.715], [3.543, 0.005, 13.245], [4.376, 4.826, 8.209], [2.286, 3.792, 11.998], [5.89, 4.738, 11.827], [3.037, 2.385, 12.378], [0.697, 4.447, 9.57], [0.984, 4.418, 7.965], [3.06, 0.518, 10.615], [5.412, 0.87, 11.727], [9.368, 2.627, 7.459], [6.106, 9.278, 13.038], [7.318, 6.586, 5.304], [1.026, 5.926, 5.708], [5.529, 4.662, 5.849], [0.772, 9.841, 18.427], [3.537, 6.369, 20.89], [6.024, 1.123, 22.649], [3.537, 9.869, 20.892], [6.08, 2.871, 18.411], [6.066, 6.37, 20.692], [0.819, 6.365, 20.714], [2.571, 6.778, 17.642], [6.023, 4.621, 22.647], [3.224, 1.115, 22.71], [2.135, 4.616, 18.848], [8.464, 8.117, 22.713], [0.778, 4.616, 22.67], [6.024, 8.126, 22.642], [8.793, 2.862, 20.898], [8.262, 4.914, 12.905], [6.431, 9.635, 18.66], [3.934, 8.215, 17.171], [7.42, 1.011, 18.671], [0.135, 5.534, 16.921], [4.98, 6.362, 17.011], [6.066, 9.876, 20.688], [2.076, 6.366, 22.293], [6.639, 6.881, 14.681], [0.905, 6.313, 18.61], [0.683, 4.63, 14.778], [9.911, 1.114, 21.193], [10.084, 1.196, 13.878], [7.317, 9.867, 22.277], [3.126, 0.387, 15.759], [0.82, 9.867, 20.712], [8.861, 4.87, 15.422], [2.472, 4.937, 15.512], [2.075, 2.865, 22.293], [8.487, 7.638, 12.416], [9.908, 4.614, 21.195], [9.67, 2.943, 17.333], [7.316, 6.367, 22.28], [2.075, 9.866, 22.294], [8.793, 9.865, 20.896], [-0.043, 8.109, 19.093], [2.695, 9.511, 18.085], [6.068, 2.865, 20.69], [0.923, 2.958, 18.598], [0.28, 2.661, 14.918], [4.876, 1.278, 19.045], [7.316, 2.864, 22.279], [3.224, 8.116, 22.709], [4.655, 4.619, 21.174], [3.395, 4.697, 17.207], [6.245, 6.348, 18.54], [0.821, 2.861, 20.711], [3.539, 2.868, 20.894], [8.488, 6.494, 14.03], [3.442, 1.176, 17.538], [4.925, 8.069, 19.03], [4.654, 8.12, 21.171], [4.656, 1.119, 21.173], [9.349, 0.124, 16.761], [0.78, 8.118, 22.67], [8.462, 4.614, 22.711], [4.419, 8.754, 15.027], [9.909, 8.117, 21.195], [7.493, 4.715, 17.999], [9.961, 1.093, 18.992], [10.045, 4.673, 19.111], [0.78, 1.118, 22.67], [8.466, 1.113, 22.712], [5.053, 4.594, 19.031], [8.794, 6.366, 20.901], [3.223, 4.618, 22.708], [7.415, 7.973, 18.353], [7.261, 2.181, 16.491], [1.87, 1.141, 18.811], [8.19, 1.114, 14.304], [0.278, 9.807, 14.115], [9.077, 4.656, 17.155], [5.525, 7.876, 13.871], [5.564, 0.864, 14.86], [2.263, 2.853, 17.132], [0.147, 6.767, 14.349], [-0.021, 8.411, 15.098], [0.717, 8.723, 16.615], [8.755, 1.38, 17.571], [4.7, 2.956, 17.053]]}, "run_times": ["melt and quench of 2 cells with the learned potential PET-MAD, 64 runs (157 atoms): 1,964 to 4,456 s each on 4 vCPUs (AMD EPYC, Intel Xeon).", "r²SCAN relaxation, 128 runs (157 atoms): 90 to 927 s each on 16 vCPUs (AMD EPYC, Intel Xeon).", "HSE06 single point, 4 runs (157 atoms): 409 to 701 s each on 16 vCPUs (AMD EPYC)."]}